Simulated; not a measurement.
{"formula": "Ag3CuS2", "space_group": "I4_1/amd", "property": "an insulator's optical gap, which is its quasiparticle gap less the exciton's binding", "method": {"name": "G₀W₀ with the Wannier–Mott model, starting from the crystal as relaxed in r²SCAN", "program": "dft", "as_run": ["Optical gap by G₀W₀, with the Wannier–Mott model in place of the Bethe–Salpeter equation, in the DFT code, from r²SCAN's states on its structure from r²SCAN. Spin–orbit coupling, phonons and the ions' screening are left out."], "by_quantity": ["optical gap: G₀W₀ and the Wannier–Mott model, for the lowest exciton, which may be dark or indirect; with the binding by the Wannier–Mott model"], "in_general": "The lowest singlet exciton's binding energy is taken off G₀W₀'s gap from r²SCAN, which copper can make 1 eV too low. Spin–orbit coupling, phonons and the ions' screening are left out. The result missed 45 measured optical gaps above 3 eV by 0.4 eV on average, against HSE06's 0.8. It was 0.3 eV too high in d⁰ and f⁰ oxides under 5 eV, probably partly because our basis is incomplete, and averaged 0.3 too low above 5 eV. The DFT code calculates the quasiparticle levels and solves the equation. Our own scripts extrapolate both in k-points and basis, subtract the binding from the gap, and use the Wannier–Mott formula for an exciton that is too wide.", "caveats": ["No parameter was fitted to measurement, but r²SCAN is G₀W₀'s usual start here because it came nearest to measured gaps in tests, which may have included this crystal."]}, "notes": ["Optical gap by G₀W₀, with the Wannier–Mott model in place of the Bethe–Salpeter equation, in the DFT code, from r²SCAN's states on its structure from r²SCAN. Spin–orbit coupling, phonons and the ions' screening are left out."], "values": {"optical_gap_by_G₀W₀_and_the_Wannier–Mott_model_in_eV": "0.89 (with the binding by the Wannier–Mott model)", "energy_of_the_lowest_direct_exciton_by_G₀W₀_and_the_Wannier–Mott_model_in_eV": 0.89, "excess_of_the_least_direct_gap_over_the_band_gap_by_G₀W₀_before_the_exciton_in_eV": 0, "binding_energy_of_the_exciton_that_the_optical_gap_counts_in_eV": "0.03 (by the Wannier–Mott model)", "band_gap_by_G₀W₀_before_the_exciton_in_eV": 0.92, "is_found_to_have_a_dark_or_weak_lowest_exciton_with_no_bright_line_within_0.4_eV_(counted_as_no_if_its_brightness_isn't_calculated)": false}, "structure": {"origin_choice": 2, "cell": {"a": 8.537, "c": 12.064}, "sites": [["Ag", "8c", 0, 0, 0], ["Ag", "16g", 0.3153, 0.5653, 0.875], ["Cu", "8e", 0, 0.25, 0.2245], ["S", "16h", 0, -0.0023, 0.2131]], "relaxed_in": "r²SCAN", "starting_structure": "a measured one from the Crystallography Open Database"}, "notes_on_the_results": {"notes": ["Band gap by G₀W₀: 0.92 eV, direct, at Γ.", "The bands' curvature at r²SCAN's least direct gap suggests an exciton with a radius of 22 Å, too wide for the equation's k-meshes, so the equation wasn't tried. The Wannier–Mott model stands in, with r²SCAN's masses and an electronic permittivity of 9.94 by perturbation theory. It gives a binding energy of 0.03 eV. The exciton's brightness isn't calculated.", "Optical gap: 0.89 eV, with a numerical error of about 0.06 eV."], "on_the_method": {"caveats": ["The bands' curvature at r²SCAN's least direct gap suggests an exciton with a radius of 22 Å, too wide for the equation's k-meshes, so the equation wasn't tried. The Wannier–Mott model stands in, with r²SCAN's masses and an electronic permittivity of 9.94 by perturbation theory. It gives a binding energy of 0.03 eV."], "uncertainty_of_the_calculation": {"optical gap": "0.06 eV"}}}, "run_times": {"this_calculation": ["G₀W₀@r²SCAN quasiparticle energies with their ground state, 2 runs (24 atoms): 64 s (1 k-point, 4,361 bands, 260 eV screening cutoff) and 66 s (16 k-points, 1,174 bands, 100 eV screening cutoff) on 16 vCPUs.", "G₀W₀@r²SCAN quasiparticle energies with their ground state (24 atoms, 3×3×3 k-mesh, 1,174 bands, 100 eV screening cutoff): 30 s on 60 vCPUs (AMD EPYC).", "G₀W₀@r²SCAN quasiparticle energies with their ground state, 3 runs (24 atoms, 1 k-point): from 10 s (1,174 bands, 100 eV screening cutoff) to 38 s (2,292 bands, 165 eV screening cutoff) on 4 vCPUs (AMD EPYC), summing to 64 s.", "r²SCAN single point with band energies (24 atoms, 75 k-points, bands at 7 k-points): 14 s on 4 vCPUs (AMD EPYC).", "r²SCAN single point with band energies (24 atoms, 5×5×5 k-mesh, bands at 53 k-points): 28 s on 16 vCPUs (Intel Xeon).", "r²SCAN DFPT permittivity and Born charges with their ground state (24 atoms, 192 k-points, 8×8×8 k-mesh for the field's response in a reduced basis): 10 min on 32 vCPUs (AMD EPYC).", "Together these used 6.7 vCPU-hours."]}}